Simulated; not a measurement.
{"formula": "Cs3MoBr6", "space_group": "P2_1/c", "property": "magnetic ordering temperature, exchange couplings and magnons", "method": {"name": "r²SCAN+U+rVV10 (U = 2.7 eV on Mo) fit to collinear orders' energies, with a classical Monte Carlo", "program": "The DFT code and UppASD 6.0.2", "known_error": "On oxides and fluorides with a U it was mostly too low, and came within a quarter of the measured ordering temperature for 7 of 9 in our first test but only 1 of 11 in a second, where it gave 0.1 to 2 times the measured one, and it was far too high for a ferromagnetic iodide."}, "notes": ["These values belong to the calculated collinear order, which may well not be the real one, and another order would have others.", "The couplings are from the energies of collinear orders, with the relaxed crystal held. 13 runs were made, in cells of up to 40 atoms. The k-meshes have 6 to 12 points.", "The Curie–Weiss temperature is much rougher than an ordering temperature, and can have the wrong sign where couplings compete.", "A coupling's neighbours are the number of such pairs that an atom of its first site has, on average.", "With the same couplings, quantum spins S would have mean-field and Curie–Weiss temperatures (S + 1)/S times as large as these classical ones.", "With a U the couplings and magnons may still be too strong. Classical spins order too low, which can hide that in the temperature.", "The remaining notes are on the crystal's structure and ground state.", "r²SCAN+U+rVV10 can choose the wrong magnetic order, or give one to a crystal that really has none."], "caution": "Some of these results are doubtful; see the notes after them.", "values": {"neel_temperature_K": 0.89, "mean_field_temperature_K": 1.3, "curie_weiss_temperature_K": -1.9, "model_keeps_the_order": true, "magnon_bandwidth_meV": 0.27, "mean_spins_with_what_they_induce_μB": {"Mo": 3.0}, "chief_couplings": [{"pair": "Mo–Mo", "distance_Å": 7.74, "neighbours": 2, "spins": "parallel", "J_meV": -0.04}, {"pair": "Mo–Mo", "distance_Å": 8.27, "neighbours": 4, "spins": "opposed", "J_meV": -0.04}, {"pair": "Mo–Mo", "distance_Å": 8.29, "neighbours": 4, "spins": "opposed", "J_meV": -0.06}]}, "structure": {"cell": {"a": 7.745, "b": 8.704, "c": 14.118, "beta": 123.49}, "sites": [["Cs", "2a", 0, 0, 0], ["Cs", "4e", 0.2919, 0.0812, 0.7557], ["Mo", "2d", 0.5, 0, 0.5], ["Br", "4e", 0.2022, 0.0222, 0.2842], ["Br", "4e", 0.2466, 0.6506, 0.0358], ["Br", "4e", 0.3955, 0.2345, 0.0444]], "relaxed_in": "r²SCAN+U+rVV10 (U = 2.7 eV on Mo)", "starting_structure": "a calculated one from the Alexandria database"}, "ground_state": {"method": "r²SCAN+U+rVV10", "program": "dft", "energy_above_hull_meV_per_atom": 43, "magnetic_order": "antiferromagnetic", "kind_of_order_is_decided_in_this_method": false}, "notes_on_the_results": {"notes": ["They are fitted to E = −Σ J e·e over pairs of unit vectors, so a positive J favours parallel spins. There are 4 couplings, out to 8.7 Å, which take in those of longer bonds. Of the couplings, 1 is too small to tell from none, and taken as none. The fit misses the energies by 0.02 meV per spin, where those energies span 0.42 meV per spin.", "All of one atom's couplings add up to: Mo +0.33 meV. In such a sum each counts as positive where it favours this order. In the model, parallel spins lie 0.41 meV per spin above this order, with the structure held.", "In the model this order is stable against every small turn, so no spiral, canting or other order lies lower.", "The order's stiffness depends on distant couplings, which stand in for all longer ones, so the Monte Carlo's figure is rough.", "The magnons are from linear spin-wave theory without anisotropy, and long waves travel at 0.25 km/s in the fastest direction and 0.07 in the slowest. But the long waves depend too much on distant couplings for that to be given as a value.", "The remaining notes are on the crystal's structure and ground state.", "The magnetic order is undecided, since the lowest states are too close to rank with confidence. The spins lie 7.7 Å or more apart and hardly couple, so they would be paramagnetic at all but the lowest temperatures.", "The gap in r²SCAN+U+rVV10 may be too narrow, but a U on Mo or W can also open a gap in a crystal that is really a metal."]}, "run_times": {"this_property": ["r²SCAN+U+rVV10 single point, 13 runs (spin-polarised): from 13 s (20 atoms, 12 k-points) to 37 s (40 atoms, 6 k-points) on 16 vCPUs, summing to 5.7 min.", "UppASD, classical Heisenberg Monte Carlo temperature scan with the model's ground state and spin waves (2 spins and 10 couplings per cell, supercells of some thousands of spins): 15 s on 16 vCPUs (Intel Xeon).", "Together these used 95 vCPU-minutes."]}}